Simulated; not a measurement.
{"formula": "ZrW2O8", "space_group": "P2_13", "property": "an insulator's quasiparticle gap, as photoemission measures it", "method": {"name": "G₀W₀, starting from the crystal as relaxed in r²SCAN", "program": "dft", "settings": {"start": "PBE"}, "as_run": ["G₀W₀ from PBE, by the DFT code, on the structure that r²SCAN relaxed in the DFT code, with the screening's full dependence on frequency and without spin–orbit coupling or phonons."], "by_quantity": ["band gap, least direct gap: G₀W₀ from PBE"], "in_general": "One step of many-body perturbation theory corrects a starting functional's band edges for screened exchange and correlation. Excitons, phonons and spin–orbit coupling, which usually lower absorption edges, are left out. Started from r²SCAN it averaged 0.1 eV above 24 simple solids' measured gaps, and started from HSE06 0.3, scattering by 0.2. From r²SCAN, shallow filled d levels left gaps too narrow, by 1.4 eV in CuCl and 0.5 in ZnO, probably partly because our basis is incomplete. The DFT code calculates the quasiparticle levels. Our own scripts extrapolate them in plane waves and k-points, interpolate the corrections onto the crystal's denser bands, and for heavy atoms may estimate spin–orbit coupling from its effect in r²SCAN.", "caveats": ["One step of GW depends on its start. From PBE it usually leaves gaps too narrow, most with shallow filled d levels, or where it more than doubles PBE's gap."]}, "notes": ["G₀W₀ from PBE, by the DFT code, on the structure that r²SCAN relaxed in the DFT code, with the screening's full dependence on frequency and without spin–orbit coupling or phonons."], "structure": {"cell": {"a": 9.21}, "sites": [["Zr", "4a", 0.2516, 0.2516, 0.2516], ["W", "4a", 0.5914, 0.5914, 0.5914], ["W", "4a", 0.8497, 0.8497, 0.8497], ["O", "4a", 0.484, 0.484, 0.484], ["O", "4a", 0.7409, 0.7409, 0.7409], ["O", "12b", 0.036, 0.8064, 0.8166], ["O", "12b", 0.0442, 0.3036, 0.188]], "relaxed_in": "r²SCAN", "starting_structure": "a measured one from the Crystallography Open Database"}, "values": {"band_gap_by_G₀W₀_from_PBE_in_eV": 5.77, "least_direct_gap_by_G₀W₀_from_PBE_in_eV": 5.85, "excess_of_the_least_direct_gap_over_the_band_gap_by_G₀W₀_from_PBE_in_eV": 0.08}, "notes_on_the_results": {"notes": ["Band gap by G₀W₀: 5.77 eV, indirect, from R to X. The least direct gap is 5.85 eV, at X.", "In PBE, G₀W₀'s two edge states lie 3.74 eV apart. With bare exact exchange in place of PBE's exchange and correlation they would lie 14.2 eV apart, so screening takes back 8.4 eV. The quasiparticles' weights Z are 0.73 at the top and 0.79 at the bottom.", "Convergence: 8 k-points, with the screening and the empty bands cut off at 100 eV, give an unconverged 5.57 eV. Extrapolating the mesh, from 4 and 8 points, changes that by −0.01 eV. Extrapolating the basis, by runs with harder PAW files and cutoffs of up to 260 eV on a coarser mesh, and by a remainder that is fitted to higher cutoffs in small cells, changes it by +0.21 eV. The numerical error is about ±0.07 eV, mostly from the basis.", "Spin–orbit coupling narrows r²SCAN's gap by 0.04 eV."], "on_the_method": {"caveats": ["The numerical error is about ±0.07 eV, mostly from the basis."], "uncertainty_of_the_calculation": {"band gap": "0.07 eV"}}}, "run_times": {"this_calculation": ["G₀W₀@PBE quasiparticle energies with their ground state, 3 runs (44 atoms): from 4.1 min (1 k-point, 2,140 bands, 105 eV screening cutoff) to 47 min (2×2×2 k-mesh, 1,950 bands, 100 eV screening cutoff) on 16 vCPUs, summing to 60 min.", "G₀W₀@PBE quasiparticle energies with their ground state (44 atoms, 1 k-point, 1,950 bands, 100 eV screening cutoff): 6.0 min on 4 vCPUs (AMD EPYC).", "G₀W₀@PBE quasiparticle energies with their ground state, 2 runs (44 atoms, 1 k-point): 17 min (3,991 bands, 165 eV screening cutoff) and 47 min (7,668 bands, 260 eV screening cutoff) on 60 vCPUs (Intel Xeon).", "r²SCAN+SOC single point with band energies (44 atoms, 3×3×3 k-mesh, with a search for the band edges over many further k-points): 52 s on 16 vCPUs (AMD EPYC).", "r²SCAN single point with band energies (44 atoms, 3×3×3 k-mesh, bands at 3 k-points): 9 s on 16 vCPUs (AMD EPYC).", "Together these used 81 vCPU-hours."]}}